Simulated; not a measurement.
{"formula": "SrCa3Te4", "space_group": "Cmmm", "property": "point defect", "of": {"defect": "Ca on Sr's site"}, "method": {"name": "HSE06 supercell at one k-point, with the atoms held where r²SCAN+rVV10 left them after a search in PBEsol, and corrected for its size", "program": "VASP 6.6.1, with our DFT code for the band gap and the permittivities, and pydefect 0.10.1 for the correction"}, "notes": ["Charges from +2 to −2 were calculated, in a supercell of 48 atoms whose images lie 12.0 Å apart. There, at one mean-value k-point, away from Γ, VASP relaxed 15 defect structures with PBEsol, and then, with r²SCAN+rVV10, the best at each charge that the defect held. A relaxation stops, often at its first step in the second functional, once it is predicted to gain under 4 meV more in the first or 8 meV in the second, and that gain is counted. One that runs out of steps may have up to 50 meV left. The size correction (after Kumagai and Oba) uses a static permittivity of 11.2.", "An electron that might trap itself beside it wasn't sought. Only the nearest neighbours are listed, so longer bonds may be left out.", "The remaining notes are on the crystal's structure and ground state.", "The gap in r²SCAN+rVV10 is typically 20 to 30% too narrow, by our tests.", "With spin–orbit coupling a gap in r²SCAN+rVV10 is usually too narrow, so it needn't be nearer the real one than the gap without."], "structure": {"cell": {"a": 9.095, "b": 12.858, "c": 4.545}, "sites": [["Sr", "2a", 0, 0, 0], ["Ca", "2b", 0.5, 0, 0], ["Ca", "4f", 0.25, 0.25, 0.5], ["Te", "4h", 0.2586, 0, 0.5], ["Te", "4i", 0, 0.2543, 0]], "relaxed_in": "r²SCAN+rVV10", "starting_structure": "a calculated one from the Alexandria database"}, "values": {"host_band_gap_eV": 2.31, "stable_charges": [0], "transition_levels": []}, "ground_state": {"method": "r²SCAN+rVV10", "program": "our DFT code", "energy_above_hull_meV_per_atom": 9, "magnetic_order": "none"}, "notes_on_the_results": {"notes": ["VASP then ran HSE06 on one of the defect's structures and on the perfect cell, with the atoms held. Those are the states that were stable in r²SCAN or might become so, and the hybrid hasn't tested any other charge. The valence-band top is the perfect cell's highest level, moved by r²SCAN's step from its k-point to the true top, and the gap of 2.3 eV is HSE06's by our DFT code. These values leave out spin–orbit coupling, which narrows the ground state's gap by 0.27 eV.", "The defect is neutral at every Fermi level, with no level found in the gap. No positive state was found to be stable in the gap. No negative state was found to be stable in the gap.", "Counting from the valence-band top, the study from r²SCAN+rVV10's energies, in the same gap, has no level in the gap.", "At a charge of 0, it has 6 Te at 3.20 Å, where Sr had 6 Te at 3.27 Å."], "on_the_method": {"known_error": "This sort of defect wasn't checked systematically, but donors' levels deeper than 0.1 eV were 0.3 eV from measured ones on average, and anion vacancies' 0.5 eV."}}, "run_times": {"this_property": ["Our DFT code, r²SCAN single point, 2 runs (8 atoms): 9 s (32 k-points) and 18 s (128 k-points) on 4 vCPUs (AMD EPYC).", "Our DFT code, r²SCAN single point with band energies, 2 runs (8 atoms, 32 k-points): 10 s (bands at 15 k-points) and 16 s (bands at 63 k-points) on 4 vCPUs (AMD EPYC).", "Our DFT code, HSE06 single point with band energies (8 atoms, 45 k-points, bands at 1 k-point): 47 s on 16 vCPUs (Intel Xeon).", "Our DFT code, r²SCAN single point with band energies (8 atoms, 105 k-points, bands at 4 k-points): 10 s on 4 vCPUs (Intel Xeon).", "Our DFT code, r²SCAN DFPT Γ-point phonons, permittivity and Born charges with their ground state (8 atoms, 54 k-points, further k-points of its own for the field's response): 1.9 min on 16 vCPUs (Intel Xeon).", "pydefect, finite-size charge corrections, 16 runs: 2 to 3 s each on 4 vCPUs, summing to 34 s.", "Its runs, timed or not, include those on the perfect crystal, and the semilocal search for the defect's structures."]}}